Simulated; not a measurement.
{"formula": "Si3N4", "space_group": "Fd-3m", "property": "the gap and the moments in a hybrid functional", "method": {"name": "a hybrid functional, starting from the crystal as relaxed in r²SCAN", "program": "dft", "settings": {"hybrid": "PBE0"}, "run_in": "PBE0", "as_run": ["The DFT code calculated the crystal as relaxed in r²SCAN, with no atom moved, in PBE0, which has 25% exact exchange at every range, with the rest of exchange and correlation from PBE."], "in_general": "Bands and any moments are made self-consistent in the hybrid from the ground state's magnetic order, with atoms held and without spin–orbit coupling. The less a crystal screens, the more exact exchange it needs. In our tests against 125 nonmagnetic solids' measured gaps, HSE06 was mostly nearer where PBE0 gave under 5 eV, which averaged 0.5 too wide. PBE0 was nearer above. Beyond 6.5 eV both fell short. The DFT code gives the levels and the moments, and our own scripts find the band edges among them."}, "notes": ["The DFT code calculated the crystal as relaxed in r²SCAN, with no atom moved, in PBE0, which has 25% exact exchange at every range, with the rest of exchange and correlation from PBE."], "values": {"band_gap_by_PBE0_in_eV": 5.5}, "structure": {"origin_choice": 2, "cell": {"a": 7.73}, "sites": [["Si", "8a", 0.125, 0.125, 0.125], ["Si", "16d", 0.5, 0.5, 0.5], ["N", "32e", 0.2574, 0.2574, 0.2574]], "relaxed_in": "r²SCAN", "starting_structure": "a calculated one from the Open Quantum Materials Database"}, "notes_on_the_results": {"notes": ["Band gap (PBE0): 5.50 eV, indirect, from a point near k = (0.29, 0.29, 0) to Γ. The least direct gap is 5.54 eV, at Γ. r²SCAN's own gap is 4.03 eV, and its least direct gap is 4.05 eV. Here k is in the reciprocal axes of the conventional cell."]}, "run_times": {"this_calculation": ["PBE0 single point with band energies (14 atoms, 4×4×4 k-mesh, bands at 1 k-point): 12 s on 16 vCPUs (AMD EPYC)."]}}